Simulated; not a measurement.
{"formula": "Si7C", "space_group": "P-43m", "property": "band gap", "method": {"name": "HSE06, without phonons or spin–orbit coupling, but for the values that name the coupling", "program": "dft"}, "notes": ["The change that spin–orbit coupling makes to the gap is from HSE06 made self-consistent with it."], "structure": {"cell": {"a": 5.172}, "sites": [["Si", "3c", 0, 0.5, 0.5], ["Si", "4e", 0.2249, 0.2249, 0.2249], ["C", "1a", 0, 0, 0]], "relaxed_in": "r²SCAN", "starting_structure": "an ordered model of a disordered alloy, made by putting other elements into a structure from the Materials Project or the Crystallography Open Database and relaxing it with the learned potential PET-OMat"}, "values": {"band_gap_eV": 0.21, "gap_type": "indirect", "valence_top_at": "Γ", "conduction_bottom_at": "R", "least_direct_gap_eV": 0.57, "least_direct_gap_at": "Γ", "band_gap_with_spin_orbit_eV": 0.19, "least_direct_gap_with_spin_orbit_eV": 0.55}, "ground_state": {"method": "r²SCAN", "program": "dft", "energy_above_hull_meV_per_atom": 261, "band_gap_eV": 0.0, "magnetic_order": "none"}, "notes_on_the_results": {"on_the_method": {"known_error": "In our tests on 27 semiconductors to which it gave under 1 eV, HSE06 missed the measured gap by 0.2 eV on average."}}, "run_times": {"this_property": ["HSE06 single point with band energies, 2 runs (8 atoms, 108 k-points): 8 s (bands at 1 k-point) and 11 s (bands at 2 k-points) on 16 vCPUs (AMD EPYC).", "r²SCAN+SOC single point with band energies (8 atoms, 256 k-points, with a search for the band edges over many further k-points): 8 s on 16 vCPUs (AMD EPYC).", "HSE06+SOC single point with band energies, 2 runs (8 atoms, 108 k-points): 61 s (bands at 2 k-points) and 62 s (bands at 1 k-point) on 16 vCPUs (AMD EPYC).", "Together these used 40 vCPU-minutes."]}}